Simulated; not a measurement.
{"formula": "YZnAsO", "space_group": "P4/nmm", "property": "point defect", "of": {"defect": "O on As's site"}, "method": {"name": "HSE06 supercell at one k-point, with the atoms held where r²SCAN left them after a search in PBEsol, and corrected for its size", "program": "VASP 6.6.1, with our DFT code for the band gap and the permittivities, and pydefect 0.10.1 for the correction", "known_error": "This sort of defect wasn't checked systematically, but donors' levels deeper than 0.1 eV were 0.3 eV from measured ones on average, and anion vacancies' 0.5 eV."}, "notes": ["Charges from +1 to −1 were calculated, in a supercell of 64 atoms whose images lie 11.1 Å apart. There, at one mean-value k-point, away from Γ, VASP relaxed eleven defect structures with PBEsol, and then, with r²SCAN, the best at each charge that the defect held. A relaxation stops, often at its first step in the second functional, once it is predicted to gain under 4 meV more in the first or 8 meV in the second, and that gain is counted. One that runs out of steps may have up to 50 meV left. The size correction (after Kumagai and Oba) uses a static permittivity of 18 to 29 by axis.", "Only the nearest neighbours are listed, so longer bonds may be left out.", "The remaining notes are on the crystal's structure and ground state.", "The gap in r²SCAN is typically 20 to 30% too narrow, by our tests."], "values": {"host_band_gap_eV": 1.79, "stable_charges": [1, -1], "transition_levels": [{"charges": "+1/-1", "above_valence_band_eV": 0.76, "below_conduction_band_eV": 1.04}]}, "structure": {"origin_choice": 2, "cell": {"a": 3.938, "c": 8.88}, "sites": [["Y", "2c", 0.25, 0.25, 0.3783], ["Zn", "2a", 0.75, 0.25, 0], ["As", "2c", 0.25, 0.25, 0.8197], ["O", "2b", 0.75, 0.25, 0.5]], "relaxed_in": "r²SCAN", "starting_structure": "a calculated one from the Materials Project"}, "ground_state": {"method": "r²SCAN", "program": "our DFT code", "energy_above_hull_meV_per_atom": 0, "magnetic_order": "none"}, "notes_on_the_results": {"notes": ["VASP then ran HSE06 on three of the defect's structures and on the perfect cell, with the atoms held. Those are the states that were stable in r²SCAN or might become so, and the hybrid hasn't tested any other charge. The valence-band top is the perfect cell's highest level, moved by r²SCAN's step from its k-point to the true top, and the gap of 1.8 eV is HSE06's by our DFT code.", "As the Fermi level rises through the gap, the defect's charge goes from +1 to −1. (+1/−1) lies 0.76 eV above the valence-band top and 1.04 eV below the conduction-band bottom. It takes more than one electron at once (negative U), and there the charge 0 lies 0.35 eV higher.", "Counting from the valence-band top, the study from r²SCAN's energies, in the same gap, has (+1/−1) at 0.67 eV.", "At a charge of +1, it has 4 Zn at 2.10 Å, where As had 4 Zn at 2.54 Å and 4 Y at 3.29 Å (of which 4 Y are now 3.84 Å away), and lies 0.8 Å off the site. At a charge of −1, it has 1 Zn at 1.94 Å and 2 Y at 2.24 Å, where As had 4 Zn at 2.54 Å and 4 Y at 3.29 Å (of which 2 Y are now 4.03 Å away and 3 Zn are now 3.21 to 3.61 Å away), and lies 1.4 Å off the site."]}, "run_times": {"this_property": ["Our DFT code, r²SCAN single point (8 atoms, 64 k-points): 6 s on 4 vCPUs (AMD EPYC).", "Our DFT code, HSE06 single point with band energies (8 atoms, 64 k-points, bands at 1 k-point): 26 s on 16 vCPUs (AMD EPYC).", "Our DFT code, r²SCAN single point with band energies (8 atoms, 128 k-points, bands at 4 k-points): 5 s on 4 vCPUs (AMD EPYC).", "Our DFT code, r²SCAN DFPT Γ-point phonons, permittivity and Born charges with their ground state (8 atoms, 100 k-points, 500-point k-mesh for the density and further k-points of its own for the field's response): 59 s on 16 vCPUs (AMD EPYC).", "pydefect, finite-size charge corrections, 12 runs: 2 to 4 s each on 4 vCPUs, summing to 29 s.", "Its runs, timed or not, include those on the perfect crystal, and the semilocal search for the defect's structures."]}}